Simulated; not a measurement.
{"formula": "Sr2AgCuS2F2", "space_group": "P-4m2", "property": "band gap", "method": {"name": "HSE06, without phonons or spin–orbit coupling, but for the values that name the coupling", "program": "dft", "known_error": "In our tests on 80 compounds of Cu or Ag, HSE06 missed the measured gap by 0.35 eV on average, and was usually too narrow."}, "values": {"band_gap_eV": 2.48, "gap_type": "direct", "valence_top_at": "Γ", "conduction_bottom_at": "Γ", "least_direct_gap_eV": 2.48, "band_gap_with_spin_orbit_eV": 2.46}, "structure": {"cell": {"a": 4.007, "c": 8.908}, "sites": [["Ag", "1a", 0, 0, 0], ["Sr", "2g", 0, 0.5, 0.3386], ["Cu", "1b", 0.5, 0.5, 0], ["S", "2g", 0, 0.5, 0.8206], ["F", "1c", 0.5, 0.5, 0.5], ["F", "1d", 0, 0, 0.5]], "relaxed_in": "r²SCAN", "starting_structure": "a calculated one from the Open Quantum Materials Database"}, "ground_state": {"method": "r²SCAN", "program": "dft", "energy_above_hull_meV_per_atom": 34, "band_gap_eV": 1.69, "magnetic_order": "none"}, "notes_on_the_results": {"notes": ["The gap with spin–orbit coupling is HSE06's, less the 0.02 eV that the coupling takes from the gap in r²SCAN on this structure."]}, "run_times": {"this_property": ["HSE06 single point (8 atoms, 64 k-points): 13 s on 16 vCPUs (AMD EPYC).", "r²SCAN+SOC single point with band energies (8 atoms, 64 k-points, with a search for the band edges over many further k-points): 22 s on 16 vCPUs (AMD EPYC).", "Together these used 9.3 vCPU-minutes.", "Of these, the runs added for a study of the band edges with spin–orbit coupling (methods run: r²SCAN+SOC) used 5.9 vCPU-minutes.", "A calculation may also rest on runs that weren't added for it."]}}